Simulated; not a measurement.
{"formula": "SrInIrO6", "space_group": "P-31c", "property": "relaxed structure and formation energy", "method": {"name": "r²SCAN", "program": "Our DFT code, and our DFT code for spin–orbit coupling, in r²SCAN's locally collinear form", "known_error": "On oxides and halides in our tests, it missed measured formation enthalpies by 0.07 eV per atom and volumes by 1% on average. Its competing phases and elements may have used any of our builds. Put on one zero, their energies agreed within 0.13 meV per atom in nine of ten, but about one magnetic run in fifty ended in another state."}, "notes": ["A learned potential took the relaxation's first steps, and DFT finished it. No distortion of lower symmetry was looked for, except any that an order of spins or orbitals brings, so the crystal may be unstable against one.", "The values with spin–orbit coupling rest on a further run, with no atom moved and the spins started along c. All the others leave it out. In our tests on six compounds, our DFT code and VASP differed by 0.01 eV per atom on average in the coupling's effect on the formation energy.", "The hull is built from a list of measured and predicted phases of these elements, in the same method. Most of those were relaxed by a learned potential and then loosely by DFT, which in a few left the potential's cell as it was.", "In our tests the cohesive energies of 22 transition metals missed by 0.4 eV per atom on average, and a compound carries its elements' errors in proportion.", "The states at the Fermi level are averaged over about 0.1 eV.", "Our list of phases has no other structure of this formula, so none was compared.", "Without a U, r²SCAN can turn an insulating oxide or halide with moments into a metal.", "The magnetic orders were compared without spin–orbit coupling, which is strong on Ir, and can change which is lowest.", "r²SCAN can give a metal moments that are too large, or that the real one lacks, and can choose the wrong order."], "structure": {"cell": {"a": 5.431, "c": 10.345}, "sites": [["Sr", "2b", 0, 0, 0], ["In", "2c", "1/3", "2/3", 0.25], ["Ir", "2d", "2/3", "1/3", 0.25], ["O", "12i", 0.0357, 0.3909, 0.6454]], "relaxed_in": "r²SCAN", "before_relaxation": {"source": "a calculated one from the Alexandria database", "space_group": "P-31c", "cell": {"a": 5.5, "c": 10.481}, "sites": [["Sr", "2b", 0, 0, 0], ["In", "2c", "1/3", "2/3", 0.25], ["Ir", "2d", "2/3", "1/3", 0.25], ["O", "12i", 0.0356, 0.3895, 0.6455]]}}, "values": {"formation_energy_eV_per_atom": -1.496, "energy_above_hull_meV_per_atom": 111, "cohesive_energy_eV_per_atom": 4.65, "band_gap_eV": 0.0, "states_at_fermi_level_per_eV_per_atom": 0.5, "unenhanced_sommerfeld_coefficient_mJ_per_K2_per_mol_of_atoms": 1.18, "density_g_per_cm3": 6.17, "volume_Å3_per_atom": 14.68, "magnetic_order": "ferromagnetic", "kind_of_order_is_decided_in_this_method": true, "net_moment_μB_per_formula_unit": 2.0, "formation_energy_with_spin_orbit_eV_per_atom": -1.507, "band_gap_with_spin_orbit_eV": 0.0, "states_at_fermi_level_with_spin_orbit_per_eV_per_atom": 0.5, "dimensions_of_bonding": 3, "is_polar": false, "nearest_neighbours_Å": {"Ir–O": 1.9, "In–O": 2.16, "Sr–O": 2.53}, "neighbours": {"Sr": "6 O at 2.53 Å [SrO₆ octahedron]", "In": "6 O at 2.16 Å [InO₆ octahedron, angles 73 to 97°]", "Ir": "6 O at 1.90 Å [IrO₆ octahedron, angles 85 to 94°]", "O": "1 Ir at 1.90 Å, 1 In at 2.16 Å (Ir–O–In 101°) and 1 Sr at 2.53 Å"}, "shortest_distances_of_other_pairs_Å": {"In–Ir": 3.14}, "lowest_mixture_of_other_formulas": [{"formula": "Sr4Ir6O19", "space_group": "I23", "share_of_atoms": 0.322, "formation_energy_eV_per_atom": -1.56, "structure_is_from": "Alexandria"}, {"formula": "Sr3Ir2O9", "space_group": "Cm", "share_of_atoms": 0.311, "formation_energy_eV_per_atom": -1.89, "structure_is_from": "our own calculations"}, {"formula": "In2O3", "space_group": "Ia-3", "share_of_atoms": 0.278, "formation_energy_eV_per_atom": -1.851, "structure_is_from": "the Materials Project"}, {"formula": "O2", "space_group": "C2/m", "share_of_atoms": 0.089, "formation_energy_eV_per_atom": -0.028, "structure_is_from": "the Materials Project"}], "energy_above_that_mixture_meV_per_atom": 111}, "notes_on_the_results": {"notes": ["Through its 6 O, Sr shares corners with 6 In and 6 Ir. Through its 6 O, In shares edges with 3 Ir, and corners with 6 Sr. Through its 6 O, Ir shares edges with 3 In, and corners with 6 Sr.", "The formation energy is relative to fcc Sr (ferromagnetic in r²SCAN, unlike the real metal; the moments lower that metal by about 8 meV per Sr atom), tetragonal In, fcc Ir and O₂ molecules.", "With spin–orbit coupling, Ir's spin density can point many ways within each atom, and r²SCAN has no unique form for that. The run with it takes the locally collinear form, which follows the spin's direction at each point. The gap and Ir's spin can depend strongly on that choice, and on the code. The projected form, which is our DFT code's default and takes only the spin along one axis, tends to give narrower gaps, and the multicollinear form wider ones. None is known to be the most accurate. We haven't tested this form's energies or densities of states against another code."]}, "run_times": {"relaxation_and_ground_state": ["The learned potential PET-MAD, first guess at the structure, which DFT may not use (18 atoms): 17 s on 4 vCPUs (AMD EPYC).", "Our DFT code, r²SCAN single point, 3 runs (18 atoms): from 11 s (48 k-points, spin-polarised) to 13 s (75 k-points, spin-polarised, light settings) on 4 vCPUs (AMD EPYC), summing to 35 s.", "Our DFT code, r²SCAN single point, 12 runs (spin-polarised): from 8 s (18 atoms, 144 k-points, light settings) to 48 s (36 atoms, 192 k-points) on 16 vCPUs, summing to 4.2 min.", "Our DFT code, r²SCAN relaxation, 4 runs (spin-polarised): from 19 s (18 atoms, 196 k-points, 6 steps) to 42 s (18 atoms, 384 k-points, 2 steps) on 16 vCPUs (AMD EPYC), summing to 2.2 min.", "Our DFT code, r²SCAN single point with band energies, 2 runs (18 atoms, 384 k-points, spin-polarised): 33 s (bands at 16 k-points) and 59 s (bands at 222 k-points) on 16 vCPUs (AMD EPYC).", "Our DFT code, r²SCAN single point (18 atoms, 75 k-points, with the density of states on a finer mesh, spin-polarised): 55 s on 16 vCPUs (Intel Xeon).", "Our DFT code, r²SCAN+SOC single point (18 atoms, 75 k-points, with the density of states on a finer mesh): 11 min on 16 vCPUs (Intel Xeon).", "Together these used 5.4 vCPU-hours."]}}